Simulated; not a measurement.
{"what": "Modifying a surface, as before an etch: added Cl, on bare Mo(110)", "coverage": "6 Cl atoms in the cell, which is 7.2 per nm², or 1/2 for each (1×1) cell of the unreconstructed face", "series": "The coverage changes, through 1, 3, 4, 6, 9 and 12 in the cell.", "method": "Plane-wave PAW DFT in our DFT code, with a smooth cutoff centred on 570 eV, a shifted 4×4 mesh, a dipole correction, and Gaussian smearing of 0.2 eV, extrapolated to zero. Slabs and gases were relaxed in r²SCAN+rVV10. RPBE and rev-vdW-DF2 are single points on the r²SCAN+rVV10 structures and lattice, and of those only rev-vdW-DF2 has dispersion. The cell keeps the untreated lattice, so a modified layer can be strained. Energies have no zero-point, thermal or spin–orbit terms, and none is a barrier. Each slab's energy had a search for lower electronic states, spin-polarised ones included. Each gas is the lowest of a few shapes, in each functional's own lowest spin, which needn't be the measured ground state.", "starting_surface": "Mo₆₀, over 83.9 Å². The slab was cut from the bulk crystal, with 5 atomic layers. The lowest 2 are held at the bulk's places.", "search": "Basin hopping with short anneals, on the learned potentials PET-MAD-XS and PET-MAD-S (1.6), which have no spin, tried 11,795 structures, with the added atoms on the surface, in its bonds and beneath it. The lowest structures with other added elements were also tried here, first on a learned potential. The surface's own atoms could move, but none was added or lost. A structure didn't count if a molecule had come off, if two like added atoms had bonded, if one lay among the held atoms, or if it stood over 6 Å above the starting top. DFT calculated 16 of them and relaxed 4, with PET-MAD-S choosing the optimiser's steps. DFT ranked them without spin, apart from the few that had a search for lower states. The lowest in this cell needn't be the real surface's form, nor one that it can reach.", "known_errors": "This kind's check against measurements passed for structures, and missed for energies and levels. In r²SCAN+rVV10, 25 bond lengths of adatoms on metals, Si and Ge were off by a mean 1.3% (0.03 Å), and the commonest site was right in all 30 layers, though for I on Ni(100) the lowest structure was a rebuilt one, and not the measured overlayer. It overbound H, O, Cl and I on metals by a mean 12% of the bond to the free atom (0.41 eV in 14 cases, against a mark of 8%), and by 28% in the four with a halogen. On those 14, rev-vdW-DF2 erred by 12% and RPBE by 5%. They take the lowest calculated coverage, which can be below the measured one. In r²SCAN+rVV10, eight changes of a work function, ionisation energy or electron affinity were off by a mean 38% (0.51 eV, against a mark of 25%), and 11 of 12 measured signs were right. The largest error was 87% (2.6 eV), for O on diamond, where the search found a rebuilt layer that the real surface needn't have. Against nine measured enthalpies of reactions among main-group gases, the bare electronic energies were off by a mean 2% (0.16 eV) in r²SCAN+rVV10, 8% in RPBE, 5% in rev-vdW-DF2 and 2% in HSE06. Against four of tungsten's fluorides, which also lack spin–orbit coupling, r²SCAN+rVV10 overbound by a mean 7% (0.9 eV). Removal energies haven't been checked against measurements, and aren't etch rates. They can jump by several eV between coverages, with how well the hole heals. Of about 1,600 whose remaining atoms another calculation also reached, a fifth were over 10% lower with the rest in its lowest known form. RPBE's removal energies can be far below the others'. In one test each on Si, TiN and HfO₂, relaxing the slabs in RPBE at its own volume raised them by 1, 5 and 19% (up to 0.65 eV), which closed under a fifth of that difference. A second search, twice as hard and from another seed, ended over 0.05 eV a cell above or below the first in 3 of 78 plain overlayers, and in 33 of 76 rebuilt layers. Those 33 differed by a median 3% of the mean reaction energy (0.04 eV), and four by over 10%. On the same structures and one k-point, VASP differed from our DFT code by a mean 0.7% in both 173 reaction energies (0.01 eV) and 100 removal energies (0.03 eV). We relaxed two coverages of F on this face again in r²SCAN+rVV10, on a slab with two more free layers. That moved their mean energies from F₂ by under 1%, and their changes of the work function by at most 0.07 eV (3%).", "lowest_structure_in_r²SCAN+rVV10": "The added atoms lie on the surface, and break none of its back bonds.", "reaction_energies_eV (negative is downhill)": [{"reaction": "1/2 Cl₂(g) → Cl(surface)", "mean_from_the_starting_surface": {"r²SCAN+rVV10": -3.14, "RPBE": -2.38, "rev-vdW-DF2": -2.89}, "methods_on_its_sign": "they agree", "mean_from_4_to_6_in_the_cell": {"r²SCAN+rVV10": -2.88, "RPBE": -2.09, "rev-vdW-DF2": -2.64}}, {"reaction": "Cl(g) → Cl(surface)", "mean_from_the_starting_surface": {"r²SCAN+rVV10": -4.45, "RPBE": -3.67, "rev-vdW-DF2": -4.3}, "methods_on_its_sign": "they agree"}, {"reaction": "HCl(g) → Cl(surface) + 1/2 H₂(g)", "mean_from_the_starting_surface": {"r²SCAN+rVV10": -2.18, "RPBE": -1.47, "rev-vdW-DF2": -2.03}, "methods_on_its_sign": "they agree"}], "taking_off_an_atom": {"about": "The energy to take one atom of the surface into the gas, alone or with ligands from within 5 Å. PET-MAD-S ranked up to 12 unlike atoms that have enough within that reach, mostly with only their own and the nearest others, and DFT relaxed what the easiest of those left behind. That had no further search, so each value is an upper bound on its reaction's energy in this cell. A lone atom was taken from a modified site. Bonds and moves are net changes, since a like atom can drop into the hole. Only these products were tried.", "from_this_surface": [{"leaves_as": "Mo(g)", "its_unpaired_electrons_in_r²SCAN+rVV10": 6, "energy_eV": {"r²SCAN+rVV10": 6.86, "RPBE": 6.22, "rev-vdW-DF2": 7.59}, "methods_on_the_sign": "they agree", "bonds_cut": {"Mo–Mo": 6, "Mo–Cl": 1}, "net_bonds_gained_by_the_rest": {"Mo–Cl": -2}, "atoms_tried": 4, "largest_move_of_the_rest_Å": 0.77}, {"leaves_as": "MoCl₄(g)", "its_unpaired_electrons_in_r²SCAN+rVV10": 2, "energy_eV": {"r²SCAN+rVV10": 9.26, "RPBE": 6.3, "rev-vdW-DF2": 8.89}, "methods_on_the_sign": "they agree", "bonds_cut": {"Mo–Mo": 6, "Mo–Cl": 10}, "its_ligands": "It had 2 of its 4 ligands, and took 2 from other atoms.", "atoms_tried": 4, "largest_move_of_the_rest_Å": 0.18}, {"leaves_as": "MoCl₅(g)", "its_unpaired_electrons_in_r²SCAN+rVV10": 1, "energy_eV": {"r²SCAN+rVV10": 11.64, "RPBE": 8.14, "rev-vdW-DF2": 10.83}, "methods_on_the_sign": "they agree", "bonds_cut": {"Mo–Mo": 6, "Mo–Cl": 14}, "its_ligands": "It had 1 of its 5 ligands, and took 4 from other atoms.", "atoms_tried": 2, "largest_move_of_the_rest_Å": 0.19, "with_the_rest_in_its_lowest_known_form": {"about": "Another calculation reached a lower structure of the remaining atoms, by taking Mo off the surface with added Cl (1 in the cell). Getting there from this one may take several hops, which weren't calculated.", "energy_eV": {"r²SCAN+rVV10": 11.26, "RPBE": 7.82, "rev-vdW-DF2": 10.52}}}], "from_the_starting_surface": [{"leaves_as": "Mo(g)", "its_unpaired_electrons_in_r²SCAN+rVV10": 6, "energy_eV": {"r²SCAN+rVV10": 7.62, "RPBE": 7.07, "rev-vdW-DF2": 8.24}, "methods_on_the_sign": "they agree", "bonds_cut": {"Mo–Mo": 6}, "atoms_tried": 1, "largest_move_of_the_rest_Å": 0.08}]}, "the_modified_layer": {"about": "All in r²SCAN+rVV10, as means over each group. For the surface's own atoms, two numbers are the values before and after the modification. Bonds are judged by distance. A back bond joins two of the starting surface's atoms, other than H and terminal groups, and counts as broken once it's 25% longer or another atom has gone into it. ICOHP (more negative for a stronger covalent bond, and not a bond energy) and the bond order ICOBI come from our DFT code's own, still provisional projection, and compare only between bonds of the same elements. Bader's charges are left out where their basins are in doubt. Löwdin's depend on the projection, and show only trends.", "added_atoms": [{"atoms": "6 Cl, bonded to 3 Mo", "height_over_those_Å": 1.93, "Bader_charge_e": -0.62, "Löwdin_charge_e": -0.24, "Cl–Mo": {"length_Å": 2.56, "range_Å": [2.47, 2.66], "ICOHP_eV": -2.0, "ICOBI": 0.29}}], "lowest_and_highest_added_atom_over_the_starting_top_Å": [1.98, 2.0], "mean_distance_to_the_nearest_like_added_atom_Å": {"Cl": 3.39}, "the_surface's_atoms": [{"atoms": "6 Mo, bonded to 1 Cl of the added atoms", "rise_Å": -0.04, "Bader_charge_e": [-0.07, 0.19], "change_of_Löwdin_charge_e": 0.11, "back_bonds_an_atom": {"before": 6.0, "kept": 6.0}, "kept_back_bonds": {"to": "Mo", "length_Å": [2.695, 2.685], "ICOHP_eV": [-2.27, -2.21], "ICOBI": [0.627, 0.592]}}, {"atoms": "6 Mo, bonded to 2 Cl of the added atoms", "rise_Å": 0.11, "Bader_charge_e": [-0.07, 0.29], "change_of_Löwdin_charge_e": 0.17, "back_bonds_an_atom": {"before": 6.0, "kept": 6.0}, "kept_back_bonds": {"to": "Mo", "length_Å": [2.695, 2.734], "ICOHP_eV": [-2.27, -2.03], "ICOBI": [0.627, 0.546]}}], "broken_back_bonds_in_the_cell": 0}, "levels_eV": {"work_function_before_and_after": {"r²SCAN+rVV10": [4.66, 4.56], "RPBE": [4.38, 4.37], "rev-vdW-DF2": [4.78, 4.67]}, "its_change": {"r²SCAN+rVV10": -0.1, "RPBE": -0.02, "rev-vdW-DF2": -0.1}}, "other_structures": {"others_that_r²SCAN+rVV10_relaxed_to_within_0.01_to_0.2_eV_a_cell": 0, "some_with_other_sites_or_bonds (which needn't be the next lowest)": [{"r²SCAN+rVV10_energy_above_this_one_eV_a_cell": 0.26, "added_atoms": "4 Cl bonded to 3 Mo; 2 Cl bonded to 2 Mo. Broken bonds of the surface's own: 0."}]}, "structure": {"about": "Relaxed in r²SCAN+rVV10, in Cartesian Å, and without its 36 deepest atoms.", "cell": [[10.428, 0.0, 0.0], [-3.792, 8.044, 0.0], [0.0, 0.0, 28.0]], "added": ["Cl 3.71 3.19 12.81", "Cl 1.81 7.22 12.81", "Cl 5.73 6.07 12.79", "Cl 7.62 2.05 12.79", "Cl -1.69 7.49 12.79", "Cl 0.20 3.47 12.79"], "others": ["Mo -0.91 1.94 10.92", "Mo -2.81 5.96 10.92", "Mo 0.03 7.38 10.91", "Mo 1.93 3.35 10.91", "Mo 6.62 0.65 10.91", "Mo 4.72 4.67 10.91", "Mo 5.20 7.41 10.78", "Mo 7.09 3.39 10.78", "Mo 1.40 0.70 10.78", "Mo -0.49 4.73 10.78", "Mo 4.29 1.96 10.75", "Mo 2.39 5.99 10.75", "Mo 6.64 8.04 8.71", "Mo 8.54 4.01 8.71", "Mo 2.84 1.34 8.69", "Mo 0.95 5.36 8.69", "Mo 3.80 6.70 8.69", "Mo 5.69 2.68 8.69", "Mo 8.06 1.35 8.67", "Mo -1.42 6.71 8.67", "Mo 6.16 5.37 8.67", "Mo 0.47 2.69 8.67", "Mo 3.33 3.99 8.64", "Mo 1.43 8.02 8.64"]}, "run_times": ["r²SCAN+rVV10 relaxation of the starting surface in our DFT code, with other functionals' single points (60 atoms): 2,404 s on 16 vCPUs (AMD EPYC).", "r²SCAN+rVV10 relaxations of a gas in our DFT code, with other functionals' single points, 7 runs (1 to 6 atoms): 29 to 924 s each on 8 vCPUs (AMD EPYC, Intel Xeon).", "relaxations with the treatment undone, on the learned potential PET-MAD-S (1.6): 31 s on 32 vCPUs (AMD EPYC 9755).", "r²SCAN+rVV10 relaxations of the surfaces that products leave behind, in our DFT code, with other functionals' single points, 2 runs (59 to 65 atoms): 1,392 to 4,387 s each on 32 vCPUs (AMD EPYC, Intel Xeon).", "basin hopping on the learned potentials PET-MAD-XS and PET-MAD-S (1.6), 2 runs (66 atoms): 628 to 839 s each on 16 vCPUs (AMD EPYC).", "r²SCAN+rVV10 relaxations of a coverage's candidates in our DFT code, with other functionals' single points (66 atoms): 8,353 s on 32 vCPUs (Intel Xeon).", "relaxations with a learned potential, and not DFT (66 atoms): 1 s on one shared H100."]}